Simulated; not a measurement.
{"formula": "BiMn2O5", "space_group": "Pbam", "property": "relaxed structure and ground state", "method": {"name": "optB86b-vdW", "program": "VASP 6.6.1", "in_general": "The crystal is relaxed with density functional theory in VASP, a plane-wave PAW code, using optB86b-vdW, a nonlocal van der Waals functional, with spin. DFT starts from a learned potential's guess (PET-MAD or PET-OMat) where that lies near the starting structure, and from the starting structure too where the guess goes far. A few collinear magnetic orders are tried wherever a moment survives, and the relaxation keeps the starting symmetry unless such an order lowers it. All this is at 0 K, for perfectly ordered crystals, without zero-point energy, spin–orbit coupling or a Hubbard U. VASP gives the energies, forces and stresses, and our own optimiser moves the atoms and the cell, with the stress corrected for the finite cutoff.", "caveats": ["Spin–orbit coupling, which is left out, may narrow or close this gap. In our tests on 266 insulators with bismuth, pooled over methods from PBE and r²SCAN to hybrids and G₀W₀, it took 0.45 eV off the gap in the median, and up to 1.7.", "This functional's exchange is a GGA's, which makes a magnetic insulator's gap far too narrow, or closes it. In our test rev-vdW-DF2 gave NiCl₂ 1.0 eV, where HSE06 gave 4.2."]}, "notes": ["This functional's exchange is a GGA's, which makes a magnetic insulator's gap far too narrow, or closes it. In our test rev-vdW-DF2 gave NiCl₂ 1.0 eV, where HSE06 gave 4.2."], "values": {"volume_Å3_per_atom": 11.5, "density_g_per_cm3": 7.2, "formation_energy_eV_per_atom": -1.766, "band_gap_eV": 0.79, "least_direct_gap_eV": 0.81, "magnetic_order": "antiferromagnetic", "net_spin_moment_μB_per_formula_unit": 0.0, "largest_atomic_spin_moment_μB": 2.97}, "structure": {"cell": {"a": 7.476, "b": 8.591, "c": 5.728}, "sites": [["Bi", "4g", 0.1508, 0.3306, 0], ["Mn", "4e", 0, 0, 0.2602], ["Mn", "4h", 0.0975, 0.6475, 0.5], ["O", "4f", 0, 0.5, 0.2848], ["O", "4g", 0.1562, 0.0533, 0], ["O", "4h", 0.1494, 0.0707, 0.5], ["O", "8i", 0.108, 0.7973, 0.2547]], "relaxed_in": "optB86b-vdW", "starting_structure": "a measured one from the Crystallography Open Database", "before_relaxation": {"space_group": "Pbam", "cell": {"a": 7.54, "b": 8.534, "c": 5.766}, "sites": [["Bi", "4g", 0.1597, 0.3357, 0], ["Mn", "4e", 0, 0, 0.262], ["Mn", "4h", 0.093, 0.646, 0.5], ["O", "4f", 0, 0.5, 0.281], ["O", "4g", 0.147, 0.075, 0], ["O", "4h", 0.147, 0.082, 0.5], ["O", "8i", 0.114, 0.824, 0.25]]}}, "measured": ["Measured at an unlisted temperature: a = 7.540 Å, b = 8.534 Å and c = 5.766 Å (Niizeki and Wachi, Zeitschrift für Kristallographie 127, 173, 1968; COD 9008146). The relaxed volume is 0.8% smaller. In the measured cell, the relaxed fractional coordinates put every atom within 0.24 Å of its measured place. One Mn atom's 5 nearest O in the measured crystal lie at a mean of 2.01 Å, and in the relaxed one the same atoms lie at a mean of 1.93 Å. Either the calculation or the measurement may be at fault, since published coordinates are often much less sure than the cell."], "notes_on_the_results": {"notes": ["Relaxed BiMn₂O₅: space group Pbam, 32 atoms in the primitive cell, 11.50 Å³ per atom, 7.20 g/cm³", "Neighbours: Bi has 8 O at 2.34 to 2.66 Å. Mn1 has 6 O (2 at 1.87, 2 at 1.92 and 2 at 1.95 Å) [MnO₆ octahedron, angles 80 to 97°]. Mn2 has 5 O (4 at 1.91 and 1 at 2.00 Å) [MnO₅ square pyramid]. O1 and O2 have 2 Mn at 1.91 to 1.95 Å (100° apart) and 2 Bi at 2.38 to 2.46 Å. O3 has 3 Mn (2 at 1.87 and 1 at 2.00 Å). O4 has 2 Mn at 1.91 and 1.92 Å (126° apart) and 2 Bi at 2.34 and 2.66 Å. The shortest Mn–Mn distance is 2.75 Å, Bi–Mn 3.34 Å and Bi–Bi 3.68 Å.", "DFT ends in this structure both from the starting structure and from a learned potential's guess.", "Formation energy: −1.766 eV per atom, from rhombohedral Bi (space group R-3m), antiferromagnetic γ-Mn (space group I4/mmm, not its usual form) and O₂ molecules.", "Magnetism: antiferromagnetic, with no net moment. Spins are parallel out to 2.75 Å, and opposed in all of the Mn2–Mn2 pairs at 2.92 Å and in all of the Mn1–Mn1 pairs at 2.98 Å. The moments within atomic spheres, whose radii are about 0.4 of each atom's shortest bond and so grow with it, are Mn1 ±2.23; Mn2 ±2.97 and ±2.93 μB.", "This is the lowest state found from 33 collinear starts. On the structure relaxed from parallel spins, rougher runs with fewer k-points give the states these energies in meV per Mn, by the share of pairs that are opposed: this order (none of Mn1–Mn1 at 2.79 Å, all of Mn2–Mn2 at 2.93 Å, all of Mn1–Mn1 at 2.98 Å, all of Mn1–Mn2 at 3.59 Å and half of Mn2–Mn2 at 4.13 Å), −59; none of Mn1–Mn1 at 2.79 Å, all of Mn2–Mn2 at 2.93 Å, none of Mn1–Mn1 at 2.98 Å, all of Mn1–Mn2 at 3.59 Å and half of Mn2–Mn2 at 4.13 Å, −56; all of Mn1–Mn1 at 2.79 Å, all of Mn2–Mn2 at 2.93 Å, none of Mn1–Mn1 at 2.98 Å, half of Mn1–Mn2 at 3.59 Å and none of Mn2–Mn2 at 4.13 Å, −48; parallel, 0. With each relaxed and with the full k-points, this state lies 72 meV per Mn below parallel spins. The list leaves out further states, from −48 up.", "Band gap (optB86b-vdW): 0.79 eV, indirect. The least direct gap is 0.81 eV. That is in the zone of the magnetic cell, which is twice as large as the crystal's primitive cell and folds its bands. Spin–orbit coupling, which is left out, may narrow or close this gap. In our tests on 266 insulators with bismuth, pooled over methods from PBE and r²SCAN to hybrids and G₀W₀, it took 0.45 eV off the gap in the median, and up to 1.7."]}, "run_times": {"this_calculation": ["The learned potential PET-OMat, first guess at the structure, which DFT may not use (32 atoms): 13 s on 4 vCPUs (AMD EPYC).", "VASP, optB86b-vdW single point, 42 runs (spin-polarised): from 2.5 min (32 atoms, 24 k-points, light settings) to 42 min (64 atoms, 36 k-points) on 32 vCPUs, summing to 6.3 h.", "The learned potential PET-OMat, finite-difference Hessian to precondition DFT's relaxation, 7 runs: from 12 s (32 atoms) to 23 s (64 atoms) on 4 vCPUs (AMD EPYC), summing to 2.2 min.", "VASP, optB86b-vdW relaxation, 7 runs (spin-polarised): from 18 min (32 atoms, 24 k-points, 4 steps) to 1.8 h (32 atoms, 24 k-points, 14 steps) on 32 vCPUs, summing to 8.5 h.", "VASP, optB86b-vdW single point with band energies (64 atoms, 36 k-points, bands at 69 k-points, spin-polarised): 4.1 h on 32 vCPUs (Intel Xeon).", "Together these used 602 vCPU-hours."]}}